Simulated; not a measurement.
{"formula": "FeCoGaAl", "space_group": "I-4m2", "property": "optical response and colour of a metal", "method": {"name": "r²SCAN", "program": "dft", "known_error": "In our tests on 21 metals, its reflectance near 633 nm missed the measured one by 4 percentage points in the median, but by 19 to 28 in copper, TiN and AuAl₂, and in an earlier test by 38 in VN."}, "notes": ["The spectrum is that of independent particles, without local fields or spin–orbit coupling. The free electrons' damping isn't calculated, but taken as 0.1 eV. The transitions between bands are smeared by 0.1 eV, and their lifetimes, which would smooth peaks and dips, are left out.", "A reflectance is a flat surface's at normal incidence, and the colour is that of its mirror reflection in daylight. They and ε are means over polarisations. The film is free-standing and has that mean ε, and the sunlight is AM1.5G. The sphere is far smaller than the wavelength, and a value for a range is a mean over photon energy.", "These are the figures of the magnetic order that is given, and can change much with that order. The plasma energy and colour can be far off if the moments are false.", "The lowest plasmon is taken as the first energy at which ε₁ rises through zero with an ε₂ under 2, or under 5 if that zero is sharp. The strongest peak of energy loss can lie far higher. Over 8 eV ε₁ often grazes zero, so the plasmon can be many eV wide, and another zero could have counted. Its energy hasn't been tested against measurement.", "The remaining notes are on the crystal's structure and ground state.", "r²SCAN puts the magnetic metals Cr, Fe and Co too low in energy beside many of their compounds, so one that has been made can seem unstable, most of all where that element is among its competing phases.", "r²SCAN can give a metal moments that are too large, or that the real one lacks, and can choose the wrong order."], "caution": "The crystal's structure or ground state is in some doubt; see the notes after the results.", "structure": {"cell": {"a": 3.903, "c": 6.315}, "sites": [["Fe", "2a", 0, 0, 0], ["Co", "2b", 0, 0, 0.5], ["Ga", "2c", 0, 0.5, 0.25], ["Al", "2d", 0, 0.5, 0.75]], "relaxed_in": "r²SCAN", "starting_structure": "a calculated one from the Alexandria database"}, "values": {"unscreened_plasma_energy_of_free_electrons_eV": 3.33, "polarisation_of_plasmon_and_onset": "none, as they are those of the mean ε", "lowest_plasmon_eV": 18.59, "interband_onset_eV": null, "reflectance_percent": {"450 nm": 44, "550 nm": 49, "633 nm": 55, "650 nm": 55}, "permittivity_at_633_nm": {"ε1": -0.08, "ε2": 22}, "interband_ε2": {"0.5 eV": 18, "0.75 eV": 22, "1 eV": 23, "1.25 eV": 33, "1.5 eV": 29, "2 eV": 21, "3 eV": 11, "5 eV": 10}, "plasmonic_quality_−ε1/ε2_at_633_nm": 0.0, "colour_CIELAB": {"L*": 76, "a*": 4, "b*": 6, "C*": 8}, "sunlight_absorbed_by_an_opaque_piece_percent": 48, "daylight_through_a_10_nm_film_percent": 27, "width_of_hyperbolic_range_eV": 0.0, "absorption_of_a_small_sphere_in_water_um2_per_um3": {"400 to 700 nm": 16, "700 to 1350 nm": 4.2}, "mean_interband_ε2_from_800_to_2500_nm": 26}, "ground_state": {"method": "r²SCAN", "program": "dft", "energy_above_hull_meV_per_atom": 101, "magnetic_order": "antiferromagnetic"}, "notes_on_the_results": {"notes": ["The free electrons' plasma energy is 3.33 eV (3.3 across c and 3.4 along c). The mean ε₁ first rises through zero at 0.52 eV, but with an ε₂ of 26 that is too damped to count as a plasmon. The lowest zero that is sharp, or has little loss, is the plasmon at 18.59 eV.", "Up to 8 eV, the mean ε₂ of the transitions between bands has local peaks of 34 at 1.3 eV and 12 at 6.6 eV. It is already over 1 at 0.3 eV, the lowest energy that is looked at, so no onset is given. A clear window, in which it stays under 1 just above the plasmon, is looked for only where the plasmon lies under 5 eV.", "At 633 nm, by axis, ε is −0.55 + 20i across c and 0.87 + 28i along c. Depending on the polarisation, it reflects 54% across c and 58% along c, a contrast of 4 points.", "The absorption of a small sphere of it in water has no strong, clear peak between 0.5 and 5 eV, but rises to 36 μm² per μm³ by 5 eV. The sphere's plasmon needs ε₁ near −3.5 and a small ε₂.", "From 2.55 eV to 3.50 eV, ε₁ is negative for one polarisation and positive for another, and that is the widest of several such stretches. But to count as hyperbolic it has to be larger in size than ε₂ in both, and no such range is 0.05 eV wide. Within that stretch it comes nearest at 2.72 eV, where ε is 3.1 + 11i across c and −2.3 + 17i along c.", "The remaining notes are on the crystal's structure and ground state.", "The crystal's relaxation began in space group F-43m with 4 atoms in the primitive cell, and didn't keep that symmetry.", "Against the structure on which the magnetic orders were first compared, the lowest one's relaxation strains the crystal by up to 9.7%."]}, "run_times": {"this_property": ["r²SCAN single point with independent-particle optics (8 atoms, 968 k-points, 484-point k-mesh for the optics, 102 bands, k·p interpolation between the k-points, spin-polarised): 3.1 min on 4 vCPUs (Intel Xeon)."]}}